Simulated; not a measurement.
{"formula": "Cd5OS4", "space_group": "I-4m2", "property": "point defect", "of": {"defect": "F on O's site"}, "method": {"name": "DD-RSH-CAM supercell at one k-point, with the atoms held where r²SCAN left them after a search in PBEsol, and corrected for its size", "program": "VASP 6.6.1, with our DFT code for the band gap and the permittivities, and pydefect 0.10.1 for the correction", "known_error": "Seventeen donors' levels were 0.19 eV from measured ones on average, but the six deeper than 0.1 eV were 0.4 off and the worst 1.7."}, "notes": ["Charges from +1 to −1 were calculated, in a supercell of 90 atoms whose images lie 12.3 Å apart. There, at one mean-value k-point, away from Γ, VASP relaxed nine defect structures with PBEsol, and then, with r²SCAN, the best at each charge that the defect held. A relaxation stops, often at its first step in the second functional, once it is predicted to gain under 4 meV more in the first or 8 meV in the second, and that gain is counted. One that runs out of steps may have up to 50 meV left. The size correction (after Kumagai and Oba) uses a static permittivity of 9.7 to 10.2 by axis.", "Only the nearest neighbours are listed, so longer bonds may be left out.", "The remaining notes are on the crystal's structure and ground state.", "The gap of an oxide of Zn, Cd, In or tetravalent Sn in r²SCAN is often half the real one."], "caution": "Some of these results are doubtful; see the notes after them.", "structure": {"cell": {"a": 4.093, "c": 27.639}, "sites": [["Cd", "2a", 0, 0, 0], ["Cd", "4e", 0, 0, 0.2165], ["Cd", "4e", 0, 0, 0.3913], ["O", "2c", 0, 0.5, 0.25], ["S", "4f", 0, 0.5, 0.0543], ["S", "4f", 0, 0.5, 0.6627]], "relaxed_in": "r²SCAN", "starting_structure": "a calculated one, made by putting other elements into a structure from the Materials Project or the Crystallography Open Database and relaxing it with the learned potential PET-OMat"}, "values": {"host_band_gap_eV": 2.27, "stable_charges": [1, 0], "transition_levels": [{"charges": "+1/0", "above_valence_band_eV": 2.25, "below_conduction_band_eV": 0.02, "kind": "shallow donor"}]}, "ground_state": {"method": "r²SCAN", "program": "our DFT code", "energy_above_hull_meV_per_atom": 48, "magnetic_order": "none"}, "notes_on_the_results": {"notes": ["VASP then ran DD-RSH-CAM on two of the defect's structures and on the perfect cell, with the atoms held. Those are the states that were stable in r²SCAN or might become so, and the hybrid hasn't tested any other charge. The valence-band top is the perfect cell's highest level, moved by r²SCAN's step from its k-point to the true top, and the gap of 2.3 eV is DD-RSH-CAM's by our DFT code. DD-RSH-CAM's share of exact exchange falls from 100% at short range to 18% at long range, which is the inverse of the crystal's electronic permittivity, and is half way between at 0.4 Å.", "As the Fermi level rises through the gap, the defect's charge goes from +1 to 0. (+1/0) is shallow: no deeper state of its electron was found, and a hydrogen-like model with a calculated band mass of 0.16 free-electron masses binds it by roughly 0.022 eV. No negative state was found to be stable in the gap.", "Counting from the valence-band top, the study from r²SCAN's energies, in HSE06's gap of 1.7 eV, has (+1/0) shallow, about 0.022 eV from the conduction-band bottom by a hydrogen-like model.", "At a charge of +1, it has 4 Cd at 2.46 to 2.54 Å, where O had 4 Cd at 2.25 Å.", "In DD-RSH-CAM some of the charge is in a band at a charge of 0, so that state is left out.", "At a charge of −1 the extra electrons spread widely from each of the search's usual starting structures that settled in PBEsol, whose conduction band lies too low. So three distorted starting structures were relaxed again at a k-point where that band lies 0.71 eV higher. None gave a settled structure with those electrons localised in the gap. A DX centre isn't ruled out.", "These further numbers aren't settled. A state at a charge of 0 isn't counted, since some of the charge is in a band. If it is counted, then by DD-RSH-CAM's own states, at +1 and 0, (+1/0) lies 0.36 eV inside the conduction band. The energy of so spread an electron depends on the cell. At its one k-point, the perfect crystal's lowest empty level lies 0.81 eV above the conduction-band bottom, and the electron gains up to 0.24 eV by exchange with itself.", "A shallow level's depth isn't the hybrid's own, since the model takes its mass and permittivity from the study in r²SCAN. In our tests on nine oxides of Zn, Cd or main-group metals, DD-RSH-CAM's gap was always wider than the measured one, by 0.7 eV on average. So this gap may be too wide, and levels may lie nearer one edge or both than is given."]}, "run_times": {"this_property": ["Our DFT code, r²SCAN DFPT permittivity and Born charges with their ground state (10 atoms, 128 k-points, further k-points of its own for the field's response): 92 s on 16 vCPUs (AMD EPYC).", "Our DFT code, RPA@r²SCAN dielectric matrix at one q-point with its ground state (10 atoms, 9 k-points, 966 empty bands, 150 eV screening cutoff): 39 s on 16 vCPUs (AMD EPYC).", "Our DFT code, DD-RSH-CAM single point (10 atoms, 81 k-points): 76 s on 16 vCPUs (AMD EPYC).", "Our DFT code, DD-RSH-CAM's screened stand-in single point with band energies (10 atoms, 81 k-points, bands at 1 k-point): 3.0 min on 16 vCPUs (AMD EPYC).", "Our DFT code, r²SCAN single point (10 atoms, 49 k-points): 9 s on 4 vCPUs (AMD EPYC).", "Our DFT code, HSE06 single point with band energies (10 atoms, 81 k-points, bands at 1 k-point): 65 s on 16 vCPUs (AMD EPYC).", "Our DFT code, r²SCAN single point with band energies (10 atoms, 147 k-points, bands at 4 k-points): 14 s on 4 vCPUs (AMD EPYC).", "Our DFT code, r²SCAN DFPT Γ-point phonons, permittivity and Born charges with their ground state (10 atoms, 128 k-points, further k-points of its own for the field's response): 92 s on 16 vCPUs (AMD EPYC).", "pydefect, finite-size charge corrections, 9 runs: 2 to 3 s each on 4 vCPUs (AMD EPYC), summing to 26 s.", "Its runs, timed or not, include those on the perfect crystal, and the semilocal search for the defect's structures."]}}